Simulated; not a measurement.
{"formula": "Ag2ZrF7", "space_group": "C2/c", "property": "band gap and magnetic moments under pressure", "method": {"name": "r²SCAN, from cells of slightly less and more volume with the shape and atoms relaxed, at 0 K", "program": "dft", "known_error": "In our tests of r²SCAN on nine mostly stiff crystals without moments, the gap's dE/d ln V was on average 1.0 eV from the measured one and its dE/dP 7 meV per GPa, though a soft crystal's error per GPa can be many times that, and those tests say nothing of a magnet's slopes."}, "notes": ["The remaining notes are on the crystal's structure and ground state.", "r²SCAN can choose the wrong magnetic order, or give one to a crystal that really has none."], "caution": "Some of these results are doubtful; see the notes after them.", "values": {"gap_slope_with_pressure_meV_per_GPa": -7.3, "gap_slope_with_log_volume_eV": 0.43, "least_direct_gap_slope_with_log_volume_eV": -0.7, "log_moment_slope_with_log_volume": 0.07, "hydrostatic_bulk_modulus_GPa": 59.7}, "structure": {"cell": {"a": 11.917, "b": 6.282, "c": 7.421, "beta": 120.16}, "sites": [["Ag", "8f", 0.1642, -0.004, 0.228], ["Zr", "4e", 0, 0.5062, 0.25], ["F", "4e", 0, 0.8852, 0.25], ["F", "8f", 0.076, 0.3576, 0.0548], ["F", "8f", 0.1218, 0.2631, 0.4207], ["F", "8f", 0.1845, 0.3681, 0.8259]], "relaxed_in": "r²SCAN", "starting_structure": "a calculated one from the Alexandria database"}, "ground_state": {"method": "r²SCAN", "program": "dft", "energy_above_hull_meV_per_atom": 16, "band_gap_eV": 0.34, "magnetic_order": "ferromagnetic", "kind_of_order_is_decided_in_this_method": false}, "notes_on_the_results": {"notes": ["With 1% less and more volume (steps of 0.01 in ln V), and the shape and atoms relaxed, in the same magnetic order, the pressure changes by +0.63 and −0.56 GPa, which is a bulk modulus of 59.7 GPa. Each 1% of volume changes a by 0.09%, b by 0.23% and c by 0.22%, and the angles too.", "The r²SCAN gap changes by −4 meV when squeezed and by +5 meV when stretched, so dE/d ln V is 0.43 eV and dE/dP is −7.3 meV per GPa.", "The least direct gap changes by +7 meV when squeezed and by −7 meV when stretched, so its dE/d ln V is −0.70 eV and its dE/dP is 11.7 meV per GPa.", "The integral of the spin density's size, which is 0.11 μB per atom, changes by −0.07% when squeezed and by +0.08% when stretched, so d ln m/d ln V is 0.07. The net moment doesn't change.", "In this method a strain lowers the structure's energy, so it is mechanically unstable, and these results are for it with its symmetry kept.", "A slope of under 1 eV in the volume is within the method's error, so even its sign is unsure.", "The remaining notes are on the crystal's structure and ground state.", "The magnetic order is undecided, since the lowest states are too close to rank with confidence.", "The gap depends on the order: in r²SCAN and on the same k-points, another state, with opposed spins and no net moment, has a gap that is 0.12 eV wider.", "Without a U, the gap in r²SCAN of a compound with moments on an open d shell can be several times too narrow."]}, "run_times": {"this_property": ["r²SCAN relaxation in a fixed cell, 9 runs (20 atoms, 180 k-points, spin-polarised): from 25 s (2 steps) to 66 s (6 steps) on 16 vCPUs (AMD EPYC), summing to 6.5 min.", "r²SCAN single point with band energies, 3 runs (20 atoms, 180 k-points, spin-polarised): from 18 s (bands at 50 k-points) to 23 s (bands at 59 k-points) on 16 vCPUs (AMD EPYC), summing to 61 s.", "Together these used 2.0 vCPU-hours."]}}